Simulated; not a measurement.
{"formula": "HfGa3", "space_group": "I4/mmm", "property": "electric field gradients and quadrupole couplings", "method": {"name": "r²SCAN", "program": "dft", "known_error": "In our tests on 74 crystals, 83 quadrupole couplings of various elements lay typically 10% from the measured ones, and within 25% four times in five, though small ones can be far off."}, "notes": ["The gradients are for atoms at rest. Vzz is the tensor's principal value of largest size. A coupling is the size of eQVzz/h, for the isotope's tabulated quadrupole moment Q (Stone, IAEA, INDC(NDS)-0833, 2021). A site's number counts its element's sites in the structure's order.", "Spin–orbit coupling is left out, which can move the gradients at and beside Hf. In our tests it moved some heavy elements' by next to nothing, and Bi's in Bi₂Se₃ by over half."], "caution": "Some of these results are doubtful; see the notes after them.", "structure": {"cell": {"a": 3.858, "c": 9.023}, "sites": [["Hf", "2a", 0, 0, 0], ["Ga", "2b", 0, 0, 0.5], ["Ga", "4d", 0, 0.5, 0.25]], "relaxed_in": "r²SCAN", "starting_structure": "a measured one from the Crystallography Open Database"}, "values": {"sites": {"Hf": {"Vzz_1e21_V_per_m2": -3.98, "asymmetry": 0.0, "isotope": "177Hf", "quadrupole_coupling_size_MHz": 324, "highest_NQR_line_MHz": 69.4}, "Ga1": {"Vzz_1e21_V_per_m2": 12.4, "asymmetry": 0.0, "Vzz_axis": "along c", "isotope": "69Ga", "quadrupole_coupling_size_MHz": 51.3, "highest_NQR_line_MHz": 25.6}, "Ga2": {"Vzz_1e21_V_per_m2": -3.53, "asymmetry": 0.0, "Vzz_axis": "along c", "isotope": "69Ga", "quadrupole_coupling_size_MHz": 14.6, "highest_NQR_line_MHz": 7.31}}}, "ground_state": {"method": "r²SCAN", "program": "dft", "energy_above_hull_meV_per_atom": 0, "magnetic_order": "none"}, "notes_on_the_results": {"notes": ["By Löwdin's projections, Ga1's p orbital along the axis of Vzz holds 0.49 electrons, and the two across it 0.75 each on average; Ga2's p orbital along the axis of Vzz holds 0.78 electrons, and the two across it 0.68 each on average. These counts move charge from anions to cations, so they compare only between sites with like neighbours, and to about 0.03 electron. They can explain a change of tens of percent in a gradient, but no smaller one.", "At Hf, a coarser mesh of k-points may change the gradient by up to a quarter, or by 0.04 × 10²¹ V/m² where it is small."]}, "run_times": {"this_property": ["r²SCAN single point with electric field gradients (4 atoms, 16,200 k-points): 10 s on 16 vCPUs (AMD EPYC).", "r²SCAN single point with electric field gradients (4 atoms, 6,561 k-points): 16 s on 4 vCPUs (AMD EPYC).", "r²SCAN single point (4 atoms, 3,200 k-points): 21 s on 4 vCPUs (Intel Xeon).", "Together these used 5.1 vCPU-minutes."]}}